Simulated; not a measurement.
{"reaction": "Fe(acac)3 + H2O → Fe(OH)(acac)2 + Hacac", "what": "Exchange of acac in tris(acetylacetonato)iron with H2O, in the gas", "ligands": {"acac": "acetylacetonato", "OH": "hydroxo"}, "about": "Each species is calculated as one uncharged molecule in vacuum, in its lowest form found, whatever its form in a real solid, liquid or vapour. Molecules are chosen to fill series, and some have never been made.", "series": ["Exchange of acac in M(acac)3 with H2O, in the gas", "Exchange of X in FeX3 with H2O, in the gas", "Exchange of acac in Fe(acac)3 with a co-reactant, in the gas"], "method": {"program": "The DFT code, in Gaussian basis sets, with all electrons and scalar relativity (X2C).", "structures": "Shapes, conformers and spins were searched with the learned potential OrbMol-v2. The lowest few of each spin were then relaxed in PBE0-D3(BJ), which also gave the harmonic vibrations. That used x2c-TZVPPall on C and H, and the energies' basis on other atoms.", "energies": "Single points on those structures, each with a search for lower electronic states, in x2c-TZVPPall (quadruple zeta from K on) with added diffuse functions, and with no counterpoise correction. Open shells are unrestricted, and so is a singlet where that lowers it. Each species has the spin that is lowest in ωB97M-V, which is the main method. ωB97M(2) is a double hybrid. Its second-order term can fail badly for a partly filled d shell, above all in the first row.", "thermal_terms": "An ideal gas at 1 bar, of rigid rotors with PBE0-D3(BJ)'s unscaled harmonic vibrations. The entropy of modes under about 100 cm⁻¹ is damped by Grimme's formula. Only one conformer counts, so entropies and free energies of floppy molecules are rough. All the methods share these terms, and the spin–orbit shift.", "charges_and_bond_orders": "Intrinsic charges and spin populations come from the DFT code's own form of intrinsic atomic orbitals, and bond orders are Wiberg–Mayer indices in similar orbitals.", "spin_orbit_coupling": "Only degenerate radicals' first-order lowering is counted, from their PBE0 orbitals, or for a free atom from the DFT code's built-in PBE atom."}, "check_against_measurements": "This reaction counts as unchecked, as the check had too few cases like it. On 30 measured exchange enthalpies (nearly all the mean, per ligand, of replacing all of a centre's halides, methyls or hydrides with HF or water), ωB97M-V is off by a mean of 5 kJ/mol (11%), and passes the marks that were set beforehand.", "check_of_the_search": "Of 139 random reactions that were searched again, with 2.5 times the effort and other random starts, 0 of 263 species and 2 of 32 saddles came out over 4 kJ/mol lower. The largest fall in a barrier was 41 kJ/mol (13%). The reaction enthalpies moved by a mean of 0.1 kJ/mol (0.04%). That leaves out 1 whose repeat hadn't ended.", "doubts": ["Some of these results are doubtful; see the notes after them."], "products_less_reactants": {"enthalpy_at_298_K_kJ_per_mol": {"ωB97M-V": 60.2, "PBE0-D3(BJ)": 51.5, "r²SCAN-D4": 54.2, "ωB97M(2)": 60.1}, "agreement": "The 4 values agree on its sign. They span 9 kJ/mol, or 14% of ωB97M-V's.", "its_parts_kJ_per_mol": {"ωB97M-V electronic energy": 63.0, "spin–orbit shift": 0.0, "PBE0-D3(BJ) zero-point energy": 1.9, "heating to 298 K": -4.7}, "PBE0-D3(BJ)_entropy_at_298_K_J_per_mol_K": 60, "ωB97M-V_Gibbs_energy_at_1_bar_kJ_per_mol": {"298 K": 42, "500 K": 29, "700 K": 15}, "D3(BJ)_dispersion's_part_of_PBE0's_value_kJ_per_mol": 14.1}, "barrier": {"path": "One step, in the reactant's spin, in which one molecule of the co-reactant binds to the centre, and passes a hydrogen to the leaving ligand's donor atom. No other mechanism was searched, and one may be faster. Any complex of the two reactants isn't calculated here. Where a Lewis acid meets a base such as NH3 or H2O, the barrier from their complex can be higher by 100 kJ/mol or more.", "no_result": "In 32 tries the learned potential OrbMol-v2 found no saddle point that joins these reactants and products. That doesn't show that there is none."}, "repeat_with_ωB97M-V's_structures": {"reaction": {"enthalpy_at_298_K_kJ_per_mol": {"ωB97M-V": 63.8, "PBE0-D3(BJ)": 50.5, "r²SCAN-D4": 59.3, "ωB97M(2)": 65.0}, "change_from_the_first_kJ_per_mol": {"ωB97M-V electronic energy": 0.1, "zero-point energy": 3.7}}}, "species": [{"species": "Fe(acac)3", "name": "tris(acetylacetonato)iron", "formula": "C15H21FeO6", "spin": "sextet", "⟨S²⟩_in_ωB97M-V": 8.756, "spins_tried": ["doublet", "quartet", "sextet"], "electronic_energies_of_other_low_spins_over_this_one_kJ_per_mol": {"doublet": {"ωB97M-V": 34.7, "PBE0-D3(BJ)": 64.7, "r²SCAN-D4": 13.4, "ωB97M(2)": -22.7}, "quartet": {"ωB97M-V": 64.5, "PBE0-D3(BJ)": 78.9, "r²SCAN-D4": 54.9, "ωB97M(2)": 40.4}}, "starts_relaxed": {"by the learned potential": 102, "by DFT, until clearly higher": 5}, "in_PBE0-D3(BJ)": {"bonds_to_the_centre": [{"ligand": "acac", "count": 3, "binds": "by 2 of its 2 possible donor atoms", "distances_Å": {"Fe–O": [2.007, 2.017]}, "sum_of_those_bonds'_orders": 0.62, "ligand's_intrinsic_charge_e": -0.61}], "angles_degrees": {"O–Fe–O": [87, 89, 91, 93, 94, 175, 176]}, "centre's_charge_e": {"intrinsic": 1.85, "Bader": 2.0}, "centre's_intrinsic_spin_population": 4.28, "dipole_moment_D": 0.39, "highest_filled_level_eV": -6.39, "orbital_gap_eV": 3.95, "zero_point_energy_kJ_per_mol": 890.7, "entropy_at_298_K_J_per_mol_K": 743, "strongest_harmonic_infrared_bands_[cm⁻¹,km/mol]": [[1439, 233], [1449, 339], [1505, 233], [1578, 1184], [1649, 1999]], "atoms_Å": "Fe 0.000 0.000 0.000; C 2.754 3.144 -1.080; C 1.433 2.463 -0.881; O 1.494 1.266 -0.483; C 0.252 3.163 -1.141; C -1.023 2.612 -0.998; C -2.227 3.442 -1.328; O -1.265 1.436 -0.604; H 3.348 2.567 -1.791; H 3.297 3.143 -0.133; H 2.648 4.166 -1.438; H 0.330 4.184 -1.483; H -2.874 3.496 -0.450; H -2.796 2.942 -2.115; H -1.965 4.447 -1.651; C -0.115 0.851 4.225; C -0.517 0.223 2.924; O 0.073 0.668 1.900; C -1.492 -0.778 2.916; C -1.959 -1.395 1.753; C -3.050 -2.419 1.848; O -1.539 -1.156 0.586; H -0.272 1.929 4.163; H -0.668 0.450 5.072; H 0.954 0.690 4.377; H -1.930 -1.069 3.858; H -3.373 -2.591 2.873; H -2.696 -3.356 1.414; H -3.900 -2.088 1.248; C 2.957 -3.119 0.427; C 1.916 -2.276 -0.246; O 1.371 -1.401 0.484; C 1.614 -2.500 -1.592; C 0.653 -1.778 -2.302; C 0.389 -2.115 -3.739; O -0.043 -0.835 -1.829; H 3.384 -3.867 -0.238; H 2.511 -3.612 1.293; H 3.749 -2.468 0.802; H 2.148 -3.283 -2.109; H 1.019 -2.925 -4.100; H -0.661 -2.392 -3.850; H 0.552 -1.225 -4.349"}}, {"species": "H2O", "name": "water", "formula": "H2O", "smiles": "O", "spin": "singlet"}, {"species": "Fe(OH)(acac)2", "name": "bis(acetylacetonato)(hydroxo)iron", "formula": "C10H15FeO5", "spin": "sextet", "⟨S²⟩_in_ωB97M-V": 8.758, "spins_tried": ["doublet", "quartet", "sextet"], "electronic_energies_of_other_low_spins_over_this_one_kJ_per_mol": {"quartet": {"ωB97M-V": 55.4, "PBE0-D3(BJ)": 61.4, "r²SCAN-D4": 44.7, "ωB97M(2)": 28.1}}, "starts_relaxed": {"by the learned potential": 74, "by DFT, until clearly higher": 4}, "in_PBE0-D3(BJ)": {"bonds_to_the_centre": [{"ligand": "OH", "count": 1, "distances_Å": {"Fe–O": 1.816}, "bond_order": 0.71, "relaxed_force_constant_N_per_m": 314, "ligand's_intrinsic_charge_e": -0.58}, {"ligand": "acac", "count": 1, "binds": "by 2 of its 2 possible donor atoms", "distances_Å": {"Fe–O": [1.972, 1.989]}, "sum_of_those_bonds'_orders": 0.65, "ligand's_intrinsic_charge_e": -0.6}, {"ligand": "acac", "count": 1, "binds": "by 2 of its 2 possible donor atoms", "distances_Å": {"Fe–O": [1.972, 2.004]}, "sum_of_those_bonds'_orders": 0.64, "ligand's_intrinsic_charge_e": -0.61}], "angles_degrees": {"O–Fe–O": [85, 86, 87, 100, 112, 115, 133, 160]}, "centre's_charge_e": {"intrinsic": 1.8, "Bader": 1.92}, "centre's_intrinsic_spin_population": 4.2, "dipole_moment_D": 2.64, "highest_filled_level_eV": -6.69, "orbital_gap_eV": 4.54, "zero_point_energy_kJ_per_mol": 626.4, "entropy_at_298_K_J_per_mol_K": 625, "strongest_harmonic_infrared_bands_[cm⁻¹,km/mol]": [[604, 224], [1448, 332], [1504, 197], [1581, 901], [1646, 1237]], "atoms_Å": "Fe 0.000 0.000 0.000; O 1.388 -0.503 1.056; H 1.950 -1.223 0.767; C -3.569 -1.638 1.666; C -2.522 -0.603 1.395; O -1.681 -0.905 0.495; C -2.526 0.593 2.109; C -1.601 1.617 1.884; C -1.693 2.889 2.668; O -0.666 1.561 1.037; H -4.083 -1.880 0.734; H -3.080 -2.553 2.008; H -4.293 -1.314 2.411; H -3.293 0.746 2.853; H -1.757 3.731 1.977; H -2.546 2.902 3.343; H -0.773 3.015 3.242; C 0.566 -2.557 -3.424; C 0.509 -1.279 -2.644; O 0.131 -1.384 -1.443; C 0.859 -0.074 -3.260; C 0.811 1.155 -2.603; C 1.195 2.406 -3.330; O 0.452 1.315 -1.399; H -0.426 -3.012 -3.428; H 1.235 -3.255 -2.917; H 0.903 -2.406 -4.447; H 1.171 -0.094 -4.293; H 2.036 2.871 -2.811; H 1.467 2.219 -4.367; H 0.365 3.113 -3.290"}}, {"species": "Hacac", "name": "acetylacetone (enol)", "formula": "C5H8O2", "smiles": "CC(=O)/C=C(/C)O", "spin": "singlet"}], "notes_on_the_results": {"doubts": ["The methods disagree on the spin of Fe(acac)3: the doublet is lower in ωB97M(2). Every value is for the sextet."]}, "run_times": ["search over shapes, conformers and spins, with the learned potential OrbMol-v2, 4 runs (3 to 43 atoms): 13 to 1,501 s each on 4 vCPUs (AMD EPYC).", "PBE0-D3(BJ) relaxations and vibrations, in the DFT code (43 atoms): 5,904 s on 32 vCPUs (AMD EPYC).", "single points in four functionals, with PBE0's charges and bond orders, in the DFT code, 4 runs (43 atoms): 356 to 680 s each on 32 vCPUs (AMD EPYC).", "PBE0-D3(BJ) relaxations and vibrations, in the DFT code, 2 runs (3 to 15 atoms): 7 to 47 s each on 4 vCPUs (AMD EPYC).", "single points in four functionals, with PBE0's charges and bond orders, in the DFT code, 4 runs (3 to 15 atoms): 9 to 73 s each on 4 vCPUs (AMD EPYC).", "PBE0-D3(BJ) relaxations and vibrations, in the DFT code (31 atoms): 3,111 s on 16 vCPUs (AMD EPYC).", "single points in four functionals, with PBE0's charges and bond orders, in the DFT code, 3 runs (31 atoms): 296 to 633 s each on 16 vCPUs (AMD EPYC, Intel Xeon).", "search for the saddle point, with the learned potential OrbMol-v2 (46 atoms): 3,493 s on 4 vCPUs (AMD EPYC).", "ωB97M-V relaxation and vibrations, in the DFT code, 2 runs (31 to 43 atoms): 555 to 1,287 s each on 32 vCPUs (AMD EPYC, Intel Xeon).", "ωB97M-V relaxation and vibrations, in the DFT code (3 atoms): 12 s on 4 vCPUs (AMD EPYC).", "ωB97M-V relaxation and vibrations, in the DFT code (15 atoms): 200 s on 8 vCPUs (Intel Xeon)."]}